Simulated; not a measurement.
{"material": "amorphous Sn₇₂In₂₈ oxide", "nominal_atomic_percent": {"In": 9.79, "O": 65.03, "Sn": 25.17}, "how_its_cells_were_made": "The learned potential PET-MAD-S 1.6 cooled 6 melts of about 102 atoms (starting temperature 3400 to 3800 K) at 76 to 84 K/ps, with its pressure corrected to DFT's, to 45% of their starting temperature, and then to 300 K in a few ps. VASP, in r²SCAN+rVV10 without spin, then relaxed each glass's atoms and volume at 0 K. Springs kept the hot anions from pairing. So fast a quench leaves more disorder than a real glass has, and the composition may really crystallise or unmix.", "cell": "Number 3 of 6. One cell's values scatter about the glass's.", "atoms_in_the_cell": {"In": 10, "O": 67, "Sn": 26}, "structure": {"method": "A learned potential's quench, last relaxed in r²SCAN+rVV10 by our DFT code.", "cubic_cell_side_angstrom": 10.942, "positions_angstrom": {"In": [[5.06, 4.49, 3.74], [2.67, 9.6, 6.08], [5.08, 8.64, 3.34], [0.62, 1.52, 7.77], [7.47, 0.49, 0.44], [2.52, 7.08, 8.39], [9.68, 5.82, 7.79], [3.46, 1.72, 5.52], [0.87, 4.28, 2.78], [1.88, 9.98, 2.75]], "O": [[8.5, 10.07, 9.84], [1.63, 8.07, 1.75], [4.03, 10.02, 1.8], [4.06, 1.74, 9.5], [8.8, 6.79, 0.98], [5.37, 9.19, 5.5], [1.99, 9.06, 8.0], [10.72, 6.04, 2.97], [4.98, 2.76, 7.0], [8.53, 10.05, 4.9], [0.53, 8.93, 5.31], [3.27, 10.26, 10.03], [5.06, 6.12, 8.12], [0.69, 0.11, 9.36], [2.95, 8.59, 4.12], [9.19, 1.94, 0.38], [1.36, 0.34, 6.18], [7.21, 7.83, 3.5], [3.21, 0.31, 3.98], [10.7, 4.17, 6.85], [4.05, 0.15, 6.86], [7.11, 1.68, 5.5], [7.19, 7.31, 6.51], [3.0, 4.49, 0.1], [7.48, 4.52, 10.82], [5.96, 1.82, 1.31], [4.97, 6.64, 4.08], [4.95, 8.85, 8.62], [0.28, 7.15, 8.29], [1.03, 3.4, 4.66], [3.22, 7.41, 10.31], [4.62, 2.49, 3.89], [8.23, 6.86, 8.95], [5.21, 4.05, 9.63], [10.18, 4.5, 9.62], [1.65, 2.53, 9.5], [9.91, 2.99, 3.11], [1.24, 6.3, 5.4], [6.18, 10.6, 3.43], [3.39, 4.75, 5.4], [0.7, 3.04, 1.16], [7.27, 1.66, 9.46], [8.72, 0.29, 2.19], [0.21, 0.24, 3.54], [7.3, 5.11, 3.19], [6.75, 10.7, 7.51], [7.73, 4.24, 8.14], [9.9, 1.48, 6.06], [0.94, 5.91, 0.49], [9.88, 10.09, 7.43], [6.39, 7.02, 10.77], [7.39, 9.22, 1.13], [9.35, 6.53, 5.62], [2.33, 2.68, 7.0], [2.31, 4.96, 8.26], [6.02, 4.93, 5.58], [5.8, 10.43, 10.44], [3.32, 1.85, 1.19], [10.05, 8.54, 2.91], [4.58, 7.54, 1.54], [3.46, 7.5, 6.49], [1.0, 0.23, 1.16], [9.65, 1.96, 8.49], [8.37, 4.16, 5.48], [2.68, 5.49, 2.87], [10.33, 8.46, 10.6], [5.23, 4.72, 1.6]], "Sn": [[6.58, 5.6, 9.24], [2.19, 0.86, 10.62], [6.65, 10.72, 5.47], [4.52, 8.92, 10.94], [4.68, 3.16, 0.41], [8.22, 8.2, 10.51], [8.23, 9.47, 2.94], [3.08, 6.62, 4.64], [5.4, 7.78, 7.02], [4.88, 10.91, 8.69], [8.66, 3.15, 9.83], [1.02, 4.16, 10.45], [1.64, 4.49, 6.28], [10.69, 7.33, 4.5], [10.4, 1.41, 1.93], [10.74, 7.35, 1.33], [8.46, 0.37, 8.33], [6.81, 3.36, 6.48], [3.73, 3.43, 8.39], [4.62, 0.9, 2.58], [7.03, 5.81, 1.4], [10.5, 10.66, 5.37], [0.18, 9.16, 8.8], [9.96, 3.16, 5.08], [2.93, 6.41, 1.07], [7.45, 6.24, 4.87]]}}, "density": {"method": "The volume that VASP's r²SCAN+rVV10 gave after the learned potential's quench.", "known_error": "It was 4% from the measured density (root mean square) in 45 oxide glasses and dense films.", "g_per_cm3": 6.73}, "thermal_conductivity": {"method": "Calculated by the harmonic theory of Allen and Feldman, in r²SCAN+rVV10 without spin, by our plane-wave PAW DFT code. That relaxed the cell's atoms again at its volume, to 0.003 eV/Å, and found its force constants by perturbation theory, at 500 eV and Γ. They were interpolated to 4×4×4 wavevectors, with the long-ranged forces of the Born charges. A mode's diffusivity sums its couplings to the others by the heat flux, and we gave that sum's delta function a Gaussian's standard deviation of 1 meV, which is four spacings of the lower half of the modes. The modes have Bose–Einstein statistics, and the structure is frozen at every temperature. Anharmonicity, the long free paths of sound waves, any electrons' heat and a film's interfaces are left out.", "known_error": "It usually reads low, and it failed its check on films. For about 55 bulk oxide glasses at room temperature, it gave a median 0.8 of the measured value, and 0.65 to 1.1 for eight in ten. About a quarter of those were measured as diffusivities, which we multiplied by our own heat capacities. For 19 oxide and nitride films the median was 0.8 too, but that range was 0.5 to 1.6, and it predicted the changes between one laboratory's films no better than assuming none. In–Zn and In–Ga–Zn oxides read 0.45 to 0.75, and no oxide of Hf or Zr could be checked. Other temperatures are nearly unchecked, and the cold values can be much lower still, as Si₃N₄'s was at 100 K.", "cautions": ["Some of these results are doubtful; see the notes after them."], "at_300_k_w_per_m_k": 0.821, "along_x_y_and_z_at_300_k_w_per_m_k": [0.772, 0.839, 0.852], "by_temperature_w_per_m_k": {"100 K": 0.452, "150 K": 0.597, "200 K": 0.699, "250 K": 0.771, "300 K": 0.821, "400 K": 0.883, "500 K": 0.918, "600 K": 0.938}, "notes_on_the_results": {"cautions": ["In this cell, some interpolated modes away from Γ are imaginary, and are left out."]}}, "dielectric_response": {"method": "Perturbation theory in r²SCAN+rVV10 by our DFT code, on a shifted 2×2×2 mesh, with the ions' part from the harmonic modes at Γ. One soft mode can dominate that part in a cell.", "known_error": "These weren't themselves checked against measurements. In 356 oxide cells both constants were a median 2% above those of a method in VASP, whose static constant erred by about 25% against measured oxides. That one was 1.6 to 1.8 times too high for five of nine films with much La or Zr, and only 0.4 to 0.6 of the four highest measured constants, those of Nb₂O₅, SrTa₂O₆, LaLuO₃ and a bismuth borate.", "electronic_dielectric_constant": 4.4, "static_dielectric_constant": 16.7, "mean_born_charges_e": {"In": 3.47, "O": -2.1, "Sn": 4.09}}, "run_times": ["r²SCAN+rVV10 relaxation, perturbation theory with a field and Allen–Feldman sums in our DFT code (103 atoms): 717 s on 16 vCPUs (AMD EPYC)."]}